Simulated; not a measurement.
{"series": "Knocking Si, kicked with any ligands of its own, off Si(110), with one H on each top Si atom, along the normal, after a modification (added HCl)", "what_changes": "the coverage, and with it the site", "about": "These values are gathered from the members' own records, and the series may have further members that aren't given here. A pair of members is compared in the methods that have both. The methods disagree on it if two put it in opposite orders, each by more than any stated margin, and it's otherwise too close to tell if one is within that margin. Signs are counted likewise. A percentage is null where the mean size is within the margin. Agreement between methods doesn't show that they're right.", "quantities": [{"quantity": "the least kick that takes it off, in eV", "methods_and_checks": ["Molecular dynamics in r²SCAN in VASP, on few k-points, with each threshold found to within 3%. Where surfaces are compared, each has one site, chosen for its few bonds to the host, and beside a foreign atom if any is. It needn't be the easiest site. A group's atoms all get the same velocity, and the threshold for a recoil of just one of them could be quite different. A sample was searched again in other functionals. Three thresholds in r²SCAN were checked against electron-beam damage. A threshold's largest part is the energy to free an atom, which was checked by 24 elements' cohesive energies, without zero-point or spin–orbit terms. In r²SCAN those are a mean of 0.36 eV (6%) off, and the differences between elements 0.51 eV (25%), of which 94% have the right sign. The three thresholds meet the marks that were set beforehand, but those differences miss theirs, of 20%, so a comparison between elemental solids is rough."], "members": [{"member": "none: SiH from atom 48, with 3 bonds to Si", "r²SCAN": 10.3}, {"member": "1 in the cell, or 0.8 per nm²: SiH₂ from atom 62, with 2 bonds to Si", "r²SCAN": 6.54}, {"member": "2 in the cell, or 1.6 per nm²: SiHCl₂ from atom 83, with 1 bond to Si", "r²SCAN": 4.02}, {"member": "3 in the cell, or 2.4 per nm²: SiHCl₂ from atom 70, with 1 bond to Si", "note": "SiHCl₂(SiH₂) leaves. Its own record lists doubts.", "r²SCAN": 6.12}, {"member": "4 in the cell, or 3.2 per nm²: SiHCl₂ from atom 65, with 1 bond to Si", "r²SCAN": 4.95}, {"member": "6 in the cell, or 4.8 per nm²: SiHCl₂ from atom 43, with 1 bond to Si", "note": "Its own record lists doubts.", "r²SCAN": 4.74}]}, {"quantity": "the frozen removal energy, in eV", "methods_and_checks": ["In VASP, on few k-points. The energy to take the kicked atoms far away with every atom frozen, theirs and the slab's, as single points on the r²SCAN structure. The slab and the free atoms are each neutral, and each the lowest that a few starting spins led to. The other methods start from r²SCAN's electronic states, and only rVV10 has long-range dispersion. Nothing relaxes, so it's more than a desorption energy. It can't be measured."], "members": [{"member": "none: SiH from atom 48, with 3 bonds to Si", "r²SCAN": 7.3, "r²SCAN+rVV10": 7.47, "PBEsol": 7.33, "RPBE": 6.56, "HSE06": 7.37}, {"member": "1 in the cell, or 0.8 per nm²: SiH₂ from atom 62, with 2 bonds to Si", "r²SCAN": 5.3, "r²SCAN+rVV10": 5.47, "PBEsol": 5.3, "RPBE": 4.63, "HSE06": 5.25}, {"member": "2 in the cell, or 1.6 per nm²: SiHCl₂ from atom 83, with 1 bond to Si", "r²SCAN": 2.79, "r²SCAN+rVV10": 3.06, "PBEsol": 2.92, "RPBE": 2.25, "HSE06": 2.75}, {"member": "3 in the cell, or 2.4 per nm²: SiHCl₂ from atom 70, with 1 bond to Si", "note": "Its own record lists doubts.", "r²SCAN": 3.05, "r²SCAN+rVV10": 3.24, "PBEsol": 3.18, "RPBE": 2.69, "HSE06": 3.05}, {"member": "4 in the cell, or 3.2 per nm²: SiHCl₂ from atom 65, with 1 bond to Si", "r²SCAN": 2.88, "r²SCAN+rVV10": 3.19, "PBEsol": 2.99, "RPBE": 2.28, "HSE06": 2.8}, {"member": "6 in the cell, or 4.8 per nm²: SiHCl₂ from atom 43, with 1 bond to Si", "note": "Its own record lists doubts.", "r²SCAN": 2.88, "r²SCAN+rVV10": 3.25, "PBEsol": 2.98, "RPBE": 2.13, "HSE06": 2.74}], "agreement": {"margin": 0.1, "all methods": {"on_each_member's_sign": {"agree": 6, "disagree": 0}, "on_each_pair's_order": {"agree": 10, "disagree": 1, "too_close_to_tell": 4}}, "r²SCAN+rVV10 against r²SCAN": {"on_each_member's_sign": {"agree": 6, "disagree": 0}, "on_each_pair's_order": {"agree": 10, "disagree": 0, "too_close_to_tell": 5}, "mean_difference": 0.247, "mean_absolute_difference_as_percent_of_the_mean_size": 6.1, "mean_absolute_difference_in_changes_between_members_as_percent_of_their_mean_size": 5.0}, "PBEsol against r²SCAN": {"on_each_member's_sign": {"agree": 6, "disagree": 0}, "on_each_pair's_order": {"agree": 12, "disagree": 0, "too_close_to_tell": 3}, "mean_difference": 0.0833, "mean_absolute_difference_as_percent_of_the_mean_size": 2.1, "mean_absolute_difference_in_changes_between_members_as_percent_of_their_mean_size": 3.2}, "RPBE against r²SCAN": {"on_each_member's_sign": {"agree": 6, "disagree": 0}, "on_each_pair's_order": {"agree": 12, "disagree": 0, "too_close_to_tell": 3}, "mean_difference": -0.61, "mean_absolute_difference_as_percent_of_the_mean_size": 15.1, "mean_absolute_difference_in_changes_between_members_as_percent_of_their_mean_size": 8.7}, "HSE06 against r²SCAN": {"on_each_member's_sign": {"agree": 6, "disagree": 0}, "on_each_pair's_order": {"agree": 12, "disagree": 0, "too_close_to_tell": 3}, "mean_difference": -0.04, "mean_absolute_difference_as_percent_of_the_mean_size": 1.6, "mean_absolute_difference_in_changes_between_members_as_percent_of_their_mean_size": 4.3}}}]}